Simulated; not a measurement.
{"series": "Ions by the loss of X from Ti(OMe)3X, in the gas", "what_changes": "the ligand X", "about": "These values are gathered from the members' own records, and the series may have further members that aren't given here. A pair of members is compared in the methods that have both. The methods disagree on it if two put it in opposite orders, each by more than any stated margin, and it's otherwise too close to tell if one is within that margin. Signs are counted likewise. A percentage is null where the mean size is within the margin. Agreement between methods doesn't show that they're right.", "quantities": [{"quantity": "the threshold at 0 K of dissociative attachment, with the electron on what is lost, in eV", "methods_and_checks": ["A threshold is the least energy that an electron has to bring for the parts at rest, with no barrier or resonance calculated, and a negative one means that the step gives out energy. Single points in PySCF, in a triple-zeta basis with diffuse functions (quadruple zeta for CCSD(T)), on ωB97X-D3(BJ) structures, with a shared spin–orbit shift and, unless the value is vertical, zero-point energy. A member may never have been made. Each ion has the lowest form that any start reached. Other isomers weren't searched for, and may lie lower. Thresholds of attachment aren't checked against measurements."], "members": [{"member": "e⁻ + TiCp(OMe)3 → Ti(OMe)3 + Cp⁻ (X = Cp)", "ωB97M-V": 1.05, "PBE0-D3(BJ)": 1.16, "r²SCAN-D4": 1.39, "B2GP-PLYP-D3(BJ)": 1.36}, {"member": "e⁻ + Ti(C5Me5)(OMe)3 → Ti(OMe)3 + C5Me5⁻ (X = C5Me5, pentamethylcyclopentadienyl)", "ωB97M-V": 1.59, "PBE0-D3(BJ)": 1.62, "r²SCAN-D4": 1.81, "B2GP-PLYP-D3(BJ)": 1.97}, {"member": "e⁻ + Ti(iPr)(OMe)3 → Ti(OMe)3 + iPr⁻ (X = iPr, isopropyl)", "ωB97M-V": 2.3, "PBE0-D3(BJ)": 2.41, "r²SCAN-D4": 2.52, "B2GP-PLYP-D3(BJ)": 2.56}, {"member": "e⁻ + Ti(tBu)(OMe)3 → Ti(OMe)3 + tBu⁻ (X = tBu, tert-butyl)", "ωB97M-V": 2.11, "PBE0-D3(BJ)": 2.18, "r²SCAN-D4": 2.26, "B2GP-PLYP-D3(BJ)": 2.35}, {"member": "e⁻ + Ti(CF3)(OMe)3 → Ti(OMe)3 + CF3⁻ (X = CF3, trifluoromethyl)", "ωB97M-V": 0.75, "PBE0-D3(BJ)": 0.97, "r²SCAN-D4": 1.15, "B2GP-PLYP-D3(BJ)": 1.05}, {"member": "e⁻ + Ti(vinyl)(OMe)3 → Ti(OMe)3 + C2H3⁻ (X = vinyl, vinyl)", "ωB97M-V": 1.96, "PBE0-D3(BJ)": 2.15, "r²SCAN-D4": 2.31, "B2GP-PLYP-D3(BJ)": 2.28}, {"member": "e⁻ + TiPh(OMe)3 → Ti(OMe)3 + Ph⁻ (X = Ph)", "ωB97M-V": 1.65, "PBE0-D3(BJ)": 1.85, "r²SCAN-D4": 2.0, "B2GP-PLYP-D3(BJ)": 1.99}, {"member": "e⁻ + Ti(SiH3)(OMe)3 → Ti(OMe)3 + SiH3⁻ (X = SiH3, silyl)", "ωB97M-V": 0.52, "PBE0-D3(BJ)": 0.68, "r²SCAN-D4": 0.83, "B2GP-PLYP-D3(BJ)": 0.94}, {"member": "e⁻ + Ti(SiMe3)(OMe)3 → Ti(OMe)3 + SiMe3⁻ (X = SiMe3, trimethylsilyl)", "ωB97M-V": 1.06, "PBE0-D3(BJ)": 1.23, "r²SCAN-D4": 1.32, "B2GP-PLYP-D3(BJ)": 1.4}, {"member": "e⁻ + TiCl(OMe)3 → Ti(OMe)3 + Cl⁻ (X = Cl)", "ωB97M-V": 0.57, "PBE0-D3(BJ)": 0.73, "r²SCAN-D4": 0.99, "B2GP-PLYP-D3(BJ)": 0.9}, {"member": "e⁻ + Ti(NCO)(OMe)3 → Ti(OMe)3 + NCO⁻ (X = NCO, isocyanato)", "ωB97M-V": 0.73, "PBE0-D3(BJ)": 0.92, "r²SCAN-D4": 1.17, "B2GP-PLYP-D3(BJ)": 1.03}, {"member": "e⁻ + Ti(NHMe)(OMe)3 → Ti(OMe)3 + NHMe⁻ (X = NHMe, methylamido)", "ωB97M-V": 2.64, "PBE0-D3(BJ)": 2.79, "r²SCAN-D4": 2.96, "B2GP-PLYP-D3(BJ)": 2.93}, {"member": "e⁻ + Ti(NHtBu)(OMe)3 → Ti(OMe)3 + NHtBu⁻ (X = NHtBu, tert-butylamido)", "ωB97M-V": 2.41, "PBE0-D3(BJ)": 2.56, "r²SCAN-D4": 2.69, "B2GP-PLYP-D3(BJ)": 2.7}, {"member": "e⁻ + Ti(OMe)4 → Ti(OMe)3 + OCH3⁻ (X = OMe, methoxo)", "ωB97M-V": 2.35, "PBE0-D3(BJ)": 2.43, "r²SCAN-D4": 2.66, "B2GP-PLYP-D3(BJ)": 2.62, "CCSD(T)": 2.62}, {"member": "e⁻ + Ti(OMe)3(OSiMe3) → Ti(OMe)3 + OSiMe3⁻ (X = OSiMe3, trimethylsiloxo)", "ωB97M-V": 1.78, "PBE0-D3(BJ)": 1.93, "r²SCAN-D4": 2.11, "B2GP-PLYP-D3(BJ)": 2.07}, {"member": "e⁻ + Ti(OMe)3(SMe) → Ti(OMe)3 + SMe⁻ (X = SMe, methanethiolato)", "ωB97M-V": 0.91, "PBE0-D3(BJ)": 1.13, "r²SCAN-D4": 1.35, "B2GP-PLYP-D3(BJ)": 1.31}], "agreement": {"margin": 0.05, "all methods": {"on_each_member's_sign": {"agree": 16, "disagree": 0}, "on_each_pair's_order": {"agree": 111, "disagree": 1, "too_close_to_tell": 8}}, "PBE0-D3(BJ) against ωB97M-V": {"on_each_member's_sign": {"agree": 16, "disagree": 0}, "on_each_pair's_order": {"agree": 114, "disagree": 0, "too_close_to_tell": 6}, "mean_difference": 0.148, "mean_absolute_difference_as_percent_of_the_mean_size": 9.7, "mean_absolute_difference_in_changes_between_members_as_percent_of_their_mean_size": 7.3}, "r²SCAN-D4 against ωB97M-V": {"on_each_member's_sign": {"agree": 16, "disagree": 0}, "on_each_pair's_order": {"agree": 112, "disagree": 0, "too_close_to_tell": 8}, "mean_difference": 0.321, "mean_absolute_difference_as_percent_of_the_mean_size": 21.1, "mean_absolute_difference_in_changes_between_members_as_percent_of_their_mean_size": 11.2}, "B2GP-PLYP-D3(BJ) against ωB97M-V": {"on_each_member's_sign": {"agree": 16, "disagree": 0}, "on_each_pair's_order": {"agree": 114, "disagree": 0, "too_close_to_tell": 6}, "mean_difference": 0.318, "mean_absolute_difference_as_percent_of_the_mean_size": 20.8, "mean_absolute_difference_in_changes_between_members_as_percent_of_their_mean_size": 6.6}}}, {"quantity": "the threshold at 0 K of dissociative ionisation, in eV", "methods_and_checks": ["A threshold is the least energy that an electron has to bring for the parts at rest, with no barrier or resonance calculated, and a negative one means that the step gives out energy. Single points in PySCF, in a triple-zeta basis with diffuse functions (quadruple zeta for CCSD(T)), on ωB97X-D3(BJ) structures, with a shared spin–orbit shift and, unless the value is vertical, zero-point energy. A member may never have been made. Each ion has the lowest form that any start reached. Other isomers weren't searched for, and may lie lower. The check that follows covers only the members that are marked as within it. On 16 measured thresholds of dissociative ionisation (of halomethanes, three hydrides and three carbonyls), ωB97M-V is off by a mean of 0.25 eV (2.1%), which passes the limit of 3% that was set beforehand, as do its trends."], "members": [{"member": "e⁻ + TiCp(OMe)3 → Ti(OMe)3⁺ + Cp + 2 e⁻ (X = Cp)", "ωB97M-V": 9.6, "PBE0-D3(BJ)": 9.52, "r²SCAN-D4": 9.48, "B2GP-PLYP-D3(BJ)": 9.62}, {"member": "e⁻ + Ti(C5Me5)(OMe)3 → Ti(OMe)3⁺ + C5Me5 + 2 e⁻ (X = C5Me5, pentamethylcyclopentadienyl)", "ωB97M-V": 9.62, "PBE0-D3(BJ)": 9.45, "r²SCAN-D4": 9.37, "B2GP-PLYP-D3(BJ)": 9.71}, {"member": "e⁻ + Ti(iPr)(OMe)3 → Ti(OMe)3⁺ + iPr + 2 e⁻ (X = iPr, isopropyl)", "ωB97M-V": 8.78, "PBE0-D3(BJ)": 8.63, "r²SCAN-D4": 8.5, "B2GP-PLYP-D3(BJ)": 8.64}, {"member": "e⁻ + Ti(tBu)(OMe)3 → Ti(OMe)3⁺ + tBu + 2 e⁻ (X = tBu, tert-butyl)", "ωB97M-V": 8.74, "PBE0-D3(BJ)": 8.56, "r²SCAN-D4": 8.44, "B2GP-PLYP-D3(BJ)": 8.63}, {"member": "e⁻ + Ti(CF3)(OMe)3 → Ti(OMe)3⁺ + CF3 + 2 e⁻ (X = CF3, trifluoromethyl)", "ωB97M-V": 9.35, "PBE0-D3(BJ)": 9.1, "r²SCAN-D4": 9.06, "B2GP-PLYP-D3(BJ)": 9.13}, {"member": "e⁻ + Ti(vinyl)(OMe)3 → Ti(OMe)3⁺ + C2H3 + 2 e⁻ (X = vinyl, vinyl)", "ωB97M-V": 9.43, "PBE0-D3(BJ)": 9.31, "r²SCAN-D4": 9.18, "B2GP-PLYP-D3(BJ)": 9.31}, {"member": "e⁻ + TiPh(OMe)3 → Ti(OMe)3⁺ + Ph + 2 e⁻ (X = Ph)", "ωB97M-V": 9.54, "PBE0-D3(BJ)": 9.4, "r²SCAN-D4": 9.26, "B2GP-PLYP-D3(BJ)": 9.48}, {"member": "e⁻ + Ti(SiH3)(OMe)3 → Ti(OMe)3⁺ + SiH3 + 2 e⁻ (X = SiH3, silyl)", "ωB97M-V": 8.74, "PBE0-D3(BJ)": 8.63, "r²SCAN-D4": 8.5, "B2GP-PLYP-D3(BJ)": 8.61}, {"member": "e⁻ + Ti(SiMe3)(OMe)3 → Ti(OMe)3⁺ + SiMe3 + 2 e⁻ (X = SiMe3, trimethylsilyl)", "ωB97M-V": 8.75, "PBE0-D3(BJ)": 8.58, "r²SCAN-D4": 8.41, "B2GP-PLYP-D3(BJ)": 8.6}, {"member": "e⁻ + TiCl(OMe)3 → Ti(OMe)3⁺ + Cl + 2 e⁻ (X = Cl)", "ωB97M-V": 10.92, "PBE0-D3(BJ)": 10.88, "r²SCAN-D4": 10.96, "B2GP-PLYP-D3(BJ)": 10.84}, {"member": "e⁻ + Ti(NCO)(OMe)3 → Ti(OMe)3⁺ + NCO + 2 e⁻ (X = NCO, isocyanato)", "ωB97M-V": 10.98, "PBE0-D3(BJ)": 10.96, "r²SCAN-D4": 10.92, "B2GP-PLYP-D3(BJ)": 11.05}, {"member": "e⁻ + Ti(NHMe)(OMe)3 → Ti(OMe)3⁺ + NHMe + 2 e⁻ (X = NHMe, methylamido)", "ωB97M-V": 9.8, "PBE0-D3(BJ)": 9.69, "r²SCAN-D4": 9.62, "B2GP-PLYP-D3(BJ)": 9.71}, {"member": "e⁻ + Ti(NHtBu)(OMe)3 → Ti(OMe)3⁺ + NHtBu + 2 e⁻ (X = NHtBu, tert-butylamido)", "ωB97M-V": 9.92, "PBE0-D3(BJ)": 9.8, "r²SCAN-D4": 9.72, "B2GP-PLYP-D3(BJ)": 9.85}, {"member": "e⁻ + Ti(OMe)4 → Ti(OMe)3⁺ + OCH3 + 2 e⁻ (X = OMe, methoxo)", "ωB97M-V": 10.58, "PBE0-D3(BJ)": 10.44, "r²SCAN-D4": 10.45, "B2GP-PLYP-D3(BJ)": 10.55, "CCSD(T)": 10.72}, {"member": "e⁻ + Ti(OMe)3(OSiMe3) → Ti(OMe)3⁺ + OSiMe3 + 2 e⁻ (X = OSiMe3, trimethylsiloxo)", "ωB97M-V": 11.44, "PBE0-D3(BJ)": 11.3, "r²SCAN-D4": 11.28, "B2GP-PLYP-D3(BJ)": 11.46}, {"member": "e⁻ + Ti(OMe)3(SMe) → Ti(OMe)3⁺ + SMe + 2 e⁻ (X = SMe, methanethiolato)", "ωB97M-V": 9.48, "PBE0-D3(BJ)": 9.45, "r²SCAN-D4": 9.46, "B2GP-PLYP-D3(BJ)": 9.46}], "agreement": {"margin": 0.05, "all methods": {"on_each_member's_sign": {"agree": 16, "disagree": 0}, "on_each_pair's_order": {"agree": 106, "disagree": 3, "too_close_to_tell": 11}}, "PBE0-D3(BJ) against ωB97M-V": {"on_each_member's_sign": {"agree": 16, "disagree": 0}, "on_each_pair's_order": {"agree": 109, "disagree": 0, "too_close_to_tell": 11}, "mean_difference": -0.123, "mean_absolute_difference_as_percent_of_the_mean_size": 1.3, "mean_absolute_difference_in_changes_between_members_as_percent_of_their_mean_size": 7.0}, "r²SCAN-D4 against ωB97M-V": {"on_each_member's_sign": {"agree": 16, "disagree": 0}, "on_each_pair's_order": {"agree": 108, "disagree": 2, "too_close_to_tell": 10}, "mean_difference": -0.191, "mean_absolute_difference_as_percent_of_the_mean_size": 2.0, "mean_absolute_difference_in_changes_between_members_as_percent_of_their_mean_size": 13.0}, "B2GP-PLYP-D3(BJ) against ωB97M-V": {"on_each_member's_sign": {"agree": 16, "disagree": 0}, "on_each_pair's_order": {"agree": 110, "disagree": 0, "too_close_to_tell": 10}, "mean_difference": -0.0637, "mean_absolute_difference_as_percent_of_the_mean_size": 0.9, "mean_absolute_difference_in_changes_between_members_as_percent_of_their_mean_size": 10.2}}}, {"quantity": "the threshold at 0 K of dissociative attachment, with the electron on what remains, in eV", "methods_and_checks": ["A threshold is the least energy that an electron has to bring for the parts at rest, with no barrier or resonance calculated, and a negative one means that the step gives out energy. Single points in PySCF, in a triple-zeta basis with diffuse functions (quadruple zeta for CCSD(T)), on ωB97X-D3(BJ) structures, with a shared spin–orbit shift and, unless the value is vertical, zero-point energy. A member may never have been made. Each ion has the lowest form that any start reached. Other isomers weren't searched for, and may lie lower. Thresholds of attachment aren't checked against measurements."], "members": [{"member": "e⁻ + TiCp(OMe)3 → Ti(OMe)3⁻ + Cp (X = Cp)", "ωB97M-V": 2.77, "PBE0-D3(BJ)": 2.98, "r²SCAN-D4": 3.12, "B2GP-PLYP-D3(BJ)": 3.23}, {"member": "e⁻ + Ti(C5Me5)(OMe)3 → Ti(OMe)3⁻ + C5Me5 (X = C5Me5, pentamethylcyclopentadienyl)", "ωB97M-V": 2.79, "PBE0-D3(BJ)": 2.91, "r²SCAN-D4": 3.01, "B2GP-PLYP-D3(BJ)": 3.32}, {"member": "e⁻ + Ti(iPr)(OMe)3 → Ti(OMe)3⁻ + iPr (X = iPr, isopropyl)", "ωB97M-V": 1.95, "PBE0-D3(BJ)": 2.09, "r²SCAN-D4": 2.14, "B2GP-PLYP-D3(BJ)": 2.25}, {"member": "e⁻ + Ti(tBu)(OMe)3 → Ti(OMe)3⁻ + tBu (X = tBu, tert-butyl)", "ωB97M-V": 1.91, "PBE0-D3(BJ)": 2.02, "r²SCAN-D4": 2.08, "B2GP-PLYP-D3(BJ)": 2.24}, {"member": "e⁻ + Ti(CF3)(OMe)3 → Ti(OMe)3⁻ + CF3 (X = CF3, trifluoromethyl)", "ωB97M-V": 2.52, "PBE0-D3(BJ)": 2.56, "r²SCAN-D4": 2.71, "B2GP-PLYP-D3(BJ)": 2.74}, {"member": "e⁻ + Ti(vinyl)(OMe)3 → Ti(OMe)3⁻ + C2H3 (X = vinyl, vinyl)", "ωB97M-V": 2.6, "PBE0-D3(BJ)": 2.77, "r²SCAN-D4": 2.82, "B2GP-PLYP-D3(BJ)": 2.92}, {"member": "e⁻ + TiPh(OMe)3 → Ti(OMe)3⁻ + Ph (X = Ph)", "ωB97M-V": 2.71, "PBE0-D3(BJ)": 2.86, "r²SCAN-D4": 2.9, "B2GP-PLYP-D3(BJ)": 3.09}, {"member": "e⁻ + Ti(SiH3)(OMe)3 → Ti(OMe)3⁻ + SiH3 (X = SiH3, silyl)", "ωB97M-V": 1.91, "PBE0-D3(BJ)": 2.09, "r²SCAN-D4": 2.14, "B2GP-PLYP-D3(BJ)": 2.22}, {"member": "e⁻ + Ti(SiMe3)(OMe)3 → Ti(OMe)3⁻ + SiMe3 (X = SiMe3, trimethylsilyl)", "ωB97M-V": 1.93, "PBE0-D3(BJ)": 2.04, "r²SCAN-D4": 2.05, "B2GP-PLYP-D3(BJ)": 2.21}, {"member": "e⁻ + TiCl(OMe)3 → Ti(OMe)3⁻ + Cl (X = Cl)", "ωB97M-V": 4.1, "PBE0-D3(BJ)": 4.35, "r²SCAN-D4": 4.61, "B2GP-PLYP-D3(BJ)": 4.45}, {"member": "e⁻ + Ti(NCO)(OMe)3 → Ti(OMe)3⁻ + NCO (X = NCO, isocyanato)", "ωB97M-V": 4.15, "PBE0-D3(BJ)": 4.42, "r²SCAN-D4": 4.57, "B2GP-PLYP-D3(BJ)": 4.66}, {"member": "e⁻ + Ti(NHMe)(OMe)3 → Ti(OMe)3⁻ + NHMe (X = NHMe, methylamido)", "ωB97M-V": 2.97, "PBE0-D3(BJ)": 3.15, "r²SCAN-D4": 3.26, "B2GP-PLYP-D3(BJ)": 3.32}, {"member": "e⁻ + Ti(NHtBu)(OMe)3 → Ti(OMe)3⁻ + NHtBu (X = NHtBu, tert-butylamido)", "ωB97M-V": 3.09, "PBE0-D3(BJ)": 3.26, "r²SCAN-D4": 3.37, "B2GP-PLYP-D3(BJ)": 3.46}, {"member": "e⁻ + Ti(OMe)4 → Ti(OMe)3⁻ + OCH3 (X = OMe, methoxo)", "ωB97M-V": 3.75, "PBE0-D3(BJ)": 3.9, "r²SCAN-D4": 4.09, "B2GP-PLYP-D3(BJ)": 4.15, "CCSD(T)": 4.04}, {"member": "e⁻ + Ti(OMe)3(OSiMe3) → Ti(OMe)3⁻ + OSiMe3 (X = OSiMe3, trimethylsiloxo)", "ωB97M-V": 4.61, "PBE0-D3(BJ)": 4.76, "r²SCAN-D4": 4.93, "B2GP-PLYP-D3(BJ)": 5.06}, {"member": "e⁻ + Ti(OMe)3(SMe) → Ti(OMe)3⁻ + SMe (X = SMe, methanethiolato)", "ωB97M-V": 2.65, "PBE0-D3(BJ)": 2.91, "r²SCAN-D4": 3.1, "B2GP-PLYP-D3(BJ)": 3.07}], "agreement": {"margin": 0.05, "all methods": {"on_each_member's_sign": {"agree": 16, "disagree": 0}, "on_each_pair's_order": {"agree": 106, "disagree": 3, "too_close_to_tell": 11}}, "PBE0-D3(BJ) against ωB97M-V": {"on_each_member's_sign": {"agree": 16, "disagree": 0}, "on_each_pair's_order": {"agree": 108, "disagree": 0, "too_close_to_tell": 12}, "mean_difference": 0.166, "mean_absolute_difference_as_percent_of_the_mean_size": 5.7, "mean_absolute_difference_in_changes_between_members_as_percent_of_their_mean_size": 7.1}, "r²SCAN-D4 against ωB97M-V": {"on_each_member's_sign": {"agree": 16, "disagree": 0}, "on_each_pair's_order": {"agree": 108, "disagree": 2, "too_close_to_tell": 10}, "mean_difference": 0.281, "mean_absolute_difference_as_percent_of_the_mean_size": 9.7, "mean_absolute_difference_in_changes_between_members_as_percent_of_their_mean_size": 13.2}, "B2GP-PLYP-D3(BJ) against ωB97M-V": {"on_each_member's_sign": {"agree": 16, "disagree": 0}, "on_each_pair's_order": {"agree": 109, "disagree": 0, "too_close_to_tell": 11}, "mean_difference": 0.374, "mean_absolute_difference_as_percent_of_the_mean_size": 12.9, "mean_absolute_difference_in_changes_between_members_as_percent_of_their_mean_size": 10.2}}}]}